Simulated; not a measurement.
{"formula": "Rb3MoBr6", "space_group": "P2_1/c", "property": "orbital make-up of the electronic states", "method": {"name": "r²SCAN+U+rVV10 (U = 2.7 eV on Mo), with Löwdin's projections of the states", "program": "our DFT code", "known_error": "In our tests on eleven compounds of Cr to Ni, VASP's U, which acts on other orbitals than our DFT code's, gave the d states 1 to 9 points more of the valence edge, in one made the lowest empty state another band's, and moved the d states' centre up by up to 0.4 eV and the anion's p down by up to 0.6 in the five where those were compared, while another choice of orbitals often changes a share by 10 to 60% of itself."}, "notes": ["Our DFT code projects the states on free atoms' orbitals, made orthogonal by Löwdin's method, and our own script averages over energy, so counts and shares are approximate.", "A shell's centre is the mean energy of the middle 80% of its filled states, over all its element's atoms, and its marks are the means around their 10% and 90% points. Its count includes its share of the bonds, so a formally empty shell has one too.", "Energies are from the valence-band top, and states are counted down to −17 eV. A shell may have gaps between its marks, so its centre is a mean and needn't be a level. Weight in a distant band can pull a mark far out, and the centre too.", "The U lowers the filled states of the shell that it acts on and raises the empty ones, so these figures depend on its size.", "The shares of the highest filled and the lowest empty state are means over any states that are degenerate with them. Those within 0.3 eV can differ, since a flatter band nearby can outweigh that state.", "The rest of the states lies in shells that aren't named, such as most elements' outer s, or in no orbital, as between the atoms. Most metals' empty p shells aren't projected on, so their neighbours' counts and shares take in part of that weight.", "These states are calculated without spin–orbit coupling, which would split Br 4p and Rb 4p.", "The remaining notes are on the crystal's structure and ground state.", "r²SCAN+U+rVV10 can choose the wrong magnetic order, or give one to a crystal that really has none."], "caution": "The crystal's structure or ground state is in some doubt; see the notes after the results.", "values": {"filled_shells": {"Rb 4p": {"electrons_per_atom": 6.0, "centre_eV": -9.35, "lower_mark_eV": -9.5, "upper_mark_eV": -9.3}, "Mo 4d": {"electrons_per_atom": 4.6, "centre_eV": -2.25, "lower_mark_eV": null, "upper_mark_eV": -0.1}, "Br 4p": {"electrons_per_atom": 5.6, "centre_eV": -1.36, "lower_mark_eV": -2.8, "upper_mark_eV": -0.4}}, "shares_within_0.3_eV_of_the_valence_band_top_percent": {"Br 4p": 60, "Mo 4d": 37, "the rest": 3}, "shares_within_0.3_eV_of_the_conduction_band_bottom_percent": {"Mo 4d": 58, "Br 4p": 31, "the rest": 11}, "shares_of_the_highest_filled_state_percent": {"Br 4p": 62, "Mo 4d": 36, "the rest": 2}, "shares_of_the_lowest_empty_state_percent": {"Mo 4d": 58, "Br 4p": 27, "the rest": 15}}, "structure": {"cell": {"a": 7.581, "b": 8.37, "c": 13.59, "beta": 124.07}, "sites": [["Rb", "2a", 0, 0, 0], ["Rb", "4e", 0.2916, 0.0885, 0.7554], ["Mo", "2d", 0.5, 0, 0.5], ["Br", "4e", 0.1717, 0.0299, 0.2796], ["Br", "4e", 0.2581, 0.6586, 0.0488], ["Br", "4e", 0.4048, 0.2259, 0.0555]], "relaxed_in": "r²SCAN+U+rVV10 (U = 2.7 eV on Mo)", "starting_structure": "a calculated one from the Alexandria database"}, "ground_state": {"method": "r²SCAN+U+rVV10", "program": "our DFT code", "energy_above_hull_meV_per_atom": 14, "magnetic_order": "antiferromagnetic", "kind_of_order_is_decided_in_this_method": false}, "notes_on_the_results": {"notes": ["Part of Mo 4d lies far down, among the s bands, which pull its lower mark down to −4.5 eV, so that isn't given as a value.", "The highest energy at which Rb 4p holds most of the states is −9.25 eV, and the next band begins 5.80 eV above that.", "The remaining notes are on the crystal's structure and ground state.", "The magnetic order is undecided, since the lowest states are too close to rank with confidence. The spins lie 7.6 Å or more apart and hardly couple, so they would be paramagnetic at all but the lowest temperatures.", "The gap depends on the order: in r²SCAN+U+rVV10 and on the same k-points, another state, with a net moment of 3.0 μB per formula unit, has a gap that is 0.07 eV narrower.", "The gap in r²SCAN+U+rVV10 may be too narrow, but a U on Mo or W can also open a gap in a crystal that is really a metal."]}, "run_times": {"this_property": ["Our DFT code, r²SCAN+U+rVV10 single point with density of states (20 atoms, 36 k-points, 280-point k-mesh for the density of states, spin-polarised): 5.6 min on 16 vCPUs (Intel Xeon)."]}}